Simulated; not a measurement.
{"formula": "CuMg2(AsO4)2", "space_group": "P-1", "property": "relaxed structure and formation energy", "method": {"name": "r²SCAN", "program": "dft", "known_error": "On oxides and halides in our tests, it missed measured formation enthalpies by 0.07 eV per atom and volumes by 1% on average. Its competing phases and elements may have used any of our builds. Put on one zero, their energies agreed within 0.13 meV per atom in nine of ten, but about one magnetic run in fifty ended in another state."}, "notes": ["A learned potential took the relaxation's first steps, and DFT finished it. No distortion of lower symmetry was looked for, except any that an order of spins or orbitals brings, so the crystal may be unstable against one.", "The hull is built from a list of measured and predicted phases of these elements, in the same method. Most of those were relaxed by a learned potential and then loosely by DFT, which in a few left the potential's cell as it was.", "In our tests the cohesive energies of 22 transition metals missed by 0.4 eV per atom on average, and a compound carries its elements' errors in proportion.", "A label such as O1 counts that element's sites, in the structure's order.", "The formation energy is relative to fcc Cu, hcp Mg, black As (not its usual form) and O₂ molecules.", "Our list of phases has no other structure of this formula, so none was compared.", "Its gap is called direct or indirect in the zone of the magnetic cell, which is twice as large as the crystal's primitive cell and folds its bands.", "r²SCAN can choose the wrong magnetic order, or give one to a crystal that really has none."], "caution": "Some of these results are doubtful; see the notes after them.", "values": {"formation_energy_eV_per_atom": -1.856, "energy_above_hull_meV_per_atom": 0, "cohesive_energy_eV_per_atom": 4.61, "band_gap_eV": 1.94, "gap_is_direct": false, "least_direct_gap_eV": 1.99, "density_g_per_cm3": 4.17, "volume_Å3_per_atom": 11.95, "magnetic_order": "antiferromagnetic", "kind_of_order_is_decided_in_this_method": true, "net_moment_μB_per_formula_unit": 0.0, "dimensions_of_bonding": 3, "is_polar": false, "nearest_neighbours_Å": {"As–O": 1.66, "Cu–O": 1.91, "Mg–O": 1.98}, "neighbours": {"Cu": "4 O (2 at 1.91 and 2 at 2.00 Å) [CuO₄ square]", "Mg": "5 O (1 at 1.98, 2 at 2.03 and 2 at 2.08 Å) [distorted MgO₅ trigonal bipyramid]", "As": "4 O (1 at 1.66, 1 at 1.68 and 2 at 1.71 Å) [AsO₄ tetrahedron]", "O1": "1 As at 1.66 Å and 1 Mg at 1.98 Å", "O2 and O3": "1 As at 1.71 Å, 1 Cu at 1.91 to 2.00 Å and 1 Mg at 2.08 Å", "O4": "1 As at 1.68 Å and 2 Mg at 2.03 Å"}, "shortest_distances_of_other_pairs_Å": {"Mg–Mg": 3.11, "Cu–Mg": 3.32}, "lowest_mixture_of_other_formulas": [{"formula": "Mg2As2O7", "space_group": "C2/m", "share_of_atoms": 0.846, "formation_energy_eV_per_atom": -2.047, "structure_is_from": "the Materials Project"}, {"formula": "CuO", "space_group": "C2/c", "share_of_atoms": 0.154, "formation_energy_eV_per_atom": -0.771, "structure_is_from": "the Materials Project"}], "energy_above_that_mixture_meV_per_atom": -5}, "structure": {"cell": {"a": 5.06, "b": 5.334, "c": 6.621, "alpha": 69.42, "beta": 87.14, "gamma": 68.8}, "sites": [["Cu", "1a", 0, 0, 0], ["Mg", "2i", 0.2729, 0.232, 0.3127], ["As", "2i", 0.3658, 0.3594, 0.7744], ["O", "2i", 0.1359, 0.6929, 0.6535], ["O", "2i", 0.2358, 0.2054, 0.0102], ["O", "2i", 0.3138, 0.6296, 0.1664], ["O", "2i", 0.4073, 0.1576, 0.6198]], "relaxed_in": "r²SCAN", "before_relaxation": {"source": "a calculated one from the Open Quantum Materials Database", "space_group": "P-1", "cell": {"a": 5.079, "b": 5.281, "c": 6.611, "alpha": 68.67, "beta": 86.31, "gamma": 68.72}, "sites": [["Cu", "1a", 0, 0, 0], ["Mg", "2i", 0.2672, 0.2238, 0.3182], ["As", "2i", 0.3671, 0.3648, 0.7741], ["O", "2i", 0.1376, 0.709, 0.6466], ["O", "2i", 0.2332, 0.2056, 0.0156], ["O", "2i", 0.3093, 0.6242, 0.1662], ["O", "2i", 0.404, 0.158, 0.6193]]}}, "notes_on_the_results": {"notes": ["The lowest orders that were compared lie within 1 meV per magnetic atom of each other, so in this method the crystal would order only below about 10 K, if at all, unless other pairs of spins couple more strongly.", "Through its 4 O, Cu shares corners with 4 Mg and 4 As. Through its 5 O, Mg shares an edge with 1 Mg, and corners with 2 Cu and 5 As. Through its 4 O, As shares corners with 2 Cu and 5 Mg.", "Without a U, the gap in r²SCAN of a compound with moments on an open d shell can be several times too narrow."]}, "run_times": {"relaxation_and_ground_state": ["The learned potential PET-MAD, first guess at the structure, which DFT may not use (13 atoms): 15 s on 4 vCPUs (Intel Xeon).", "r²SCAN single point, 6 runs (13 atoms): from 10 s (48 k-points, light settings) to 27 s (75 k-points, spin-polarised) on 4 vCPUs (AMD EPYC), summing to 89 s.", "r²SCAN single point, 10 runs (spin-polarised): from 6 s (26 atoms, 24 k-points, light settings) to 23 s (26 atoms, 160 k-points) on 16 vCPUs, summing to 2.0 min.", "r²SCAN relaxation (13 atoms, 75 k-points, spin-polarised, 6 steps): 15 s on 16 vCPUs (AMD EPYC).", "r²SCAN single point with band energies, 2 runs (26 atoms, 160 k-points, spin-polarised): 43 s (bands at 51 k-points) and 1.9 min (bands at 129 k-points) on 16 vCPUs.", "Together these used 85 vCPU-minutes."]}}